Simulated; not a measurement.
{"formula": "Cu8Ge", "space_group": "I4/mmm", "property": "optical response and colour of a metal", "method": {"name": "r²SCAN", "program": "dft", "known_error": "In our tests on 21 metals, its reflectance near 633 nm missed the measured one by 4 percentage points in the median, but by 19 to 28 in copper, TiN and AuAl₂, and in an earlier test by 38 in VN."}, "notes": ["The spectrum is that of independent particles, without local fields or spin–orbit coupling. The free electrons' damping isn't calculated, but taken as 0.1 eV. The transitions between bands are smeared by 0.1 eV, and their lifetimes, which would smooth peaks and dips, are left out.", "A reflectance is a flat surface's at normal incidence, and the colour is that of its mirror reflection in daylight. They and ε are means over polarisations. The film is free-standing and has that mean ε, and the sunlight is AM1.5G. The sphere is far smaller than the wavelength, and a value for a range is a mean over photon energy.", "r²SCAN puts the filled d bands of Cu too high, so any transitions from them begin too low, in a true metal by some tenths of an eV.", "The lowest plasmon is taken as the first energy at which ε₁ rises through zero with an ε₂ under 2, or under 5 if that zero is sharp. The strongest peak of energy loss can lie far higher. Over 8 eV ε₁ often grazes zero, so the plasmon can be many eV wide, and another zero could have counted. Its energy hasn't been tested against measurement."], "values": {"unscreened_plasma_energy_of_free_electrons_eV": 7.22, "least_unscreened_plasma_energy_over_polarisations_eV": 6.99, "polarisation_of_plasmon_and_onset": "none, as they are those of the mean ε", "lowest_plasmon_eV": 12.36, "interband_onset_eV": null, "reflectance_percent": {"450 nm": 55, "550 nm": 66, "633 nm": 80, "650 nm": 82}, "permittivity_at_633_nm": {"ε1": -14, "ε2": 7.4}, "interband_ε2": {"0.5 eV": 112, "0.75 eV": 68, "1 eV": 27, "1.25 eV": 15, "1.5 eV": 10, "2 eV": 6.7, "3 eV": 8.4, "5 eV": 6.8}, "plasmonic_quality_−ε1/ε2_at_633_nm": 1.9, "colour_CIELAB": {"L*": 86, "a*": 6, "b*": 11, "C*": 12}, "sunlight_absorbed_by_an_opaque_piece_percent": 21, "daylight_through_a_10_nm_film_percent": 40, "width_of_hyperbolic_range_eV": 0.0, "absorption_of_a_small_sphere_in_water_um2_per_um3": {"400 to 700 nm": 24, "700 to 1350 nm": 1.7}, "mean_interband_ε2_from_800_to_2500_nm": 41}, "structure": {"cell": {"a": 7.614, "c": 3.675}, "sites": [["Cu", "8h", 0.3318, 0.3318, 0], ["Cu", "8i", 0.3355, 0, 0], ["Ge", "2a", 0, 0, 0]], "relaxed_in": "r²SCAN", "starting_structure": "a calculated one from the Alexandria database"}, "ground_state": {"method": "r²SCAN", "program": "dft", "energy_above_hull_meV_per_atom": 10, "magnetic_order": "none"}, "notes_on_the_results": {"notes": ["The free electrons' plasma energy is 7.22 eV (7.0 across c and 7.7 along c). With the transitions between bands, the lowest plasmon lies at 12.36 eV, where the mean ε₁ rises through zero and ε₂, with the free electrons' part, is 1.8.", "Up to 8 eV, the mean ε₂ of the transitions between bands has a local peak of 8.9 at 2.7 eV. It is already over 1 at 0.3 eV, the lowest energy that is looked at, so no onset is given. A clear window, in which it stays under 1 just above the plasmon, is looked for only where the plasmon lies under 5 eV.", "The absorption of a small sphere of it in water has no strong, clear peak between 0.5 and 5 eV, but rises to 66 μm² per μm³ by 5 eV. The sphere's plasmon needs ε₁ near −3.5 and a small ε₂."]}, "run_times": {"this_property": ["r²SCAN single point with independent-particle optics (9 atoms, 648 k-points, 35 empty bands): 18 min on 4 vCPUs (Intel Xeon)."]}}